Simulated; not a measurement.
{"formula": "La2Cu15Ag2", "space_group": "R-3m", "property": "relaxed structure and formation energy", "method": {"name": "r²SCAN", "program": "dft", "known_error": "On alloys and other crystals with few anions or none in our tests, it missed measured formation enthalpies by 0.05 eV per atom and volumes by 1.5% on average. Its competing phases and elements may have used any of our builds. Put on one zero, their energies agreed within 0.13 meV per atom in nine of ten, but about one magnetic run in fifty ended in another state."}, "notes": ["A learned potential took the relaxation's first steps, and DFT finished it. No distortion of lower symmetry was looked for, except any that an order of spins or orbitals brings, so the crystal may be unstable against one.", "The hull is built from a list of measured and predicted phases of these elements, in the same method. Most of those were relaxed by a learned potential and then loosely by DFT, which in a few left the potential's cell as it was.", "In our tests the cohesive energies of 22 transition metals missed by 0.4 eV per atom on average, and a compound carries its elements' errors in proportion.", "The states at the Fermi level are averaged over about 0.1 eV.", "A label such as Cu1 counts that element's sites, in the structure's order.", "The formation energy is relative to double hcp La, fcc Cu and fcc Ag.", "Our list of phases has no other structure of this formula, so none was compared."], "values": {"formation_energy_eV_per_atom": -0.067, "energy_above_hull_meV_per_atom": 45, "cohesive_energy_eV_per_atom": 3.86, "band_gap_eV": 0.0, "states_at_fermi_level_per_eV_per_atom": 0.53, "unenhanced_sommerfeld_coefficient_mJ_per_K2_per_mol_of_atoms": 1.24, "density_g_per_cm3": 8.65, "volume_Å3_per_atom": 14.61, "magnetic_order": "none", "dimensions_of_bonding": 3, "is_polar": false, "nearest_neighbours_Å": {"Cu–Cu": 2.49, "Ag–Ag": 2.61, "La–Cu": 3.09}, "neighbours": {"La": "18 Cu at 3.09 to 3.40 Å, 1 Ag at 3.11 Å and 1 La at 3.86 Å", "Cu1": "8 Cu (4 at 2.49 and 4 at 2.52 Å), 2 Ag at 2.64 Å and 2 La at 3.40 Å [icosahedron]", "Cu2": "8 Cu at 2.49 to 2.67 Å, 2 Ag at 2.88 Å and 2 La at 3.09 Å [distorted icosahedron]", "Cu3": "8 Cu at 2.52 to 2.67 Å, 1 Ag at 2.69 Å and 3 La (1 at 3.09, 1 at 3.25 and 1 at 3.32 Å) [distorted icosahedron]", "Ag": "1 Ag at 2.61 Å, 12 Cu (3 at 2.64, 3 at 2.69 and 6 at 2.88 Å) and 1 La at 3.11 Å"}, "lowest_mixture_of_other_formulas": [{"formula": "LaCu13", "space_group": "Fm-3c", "share_of_atoms": 0.603, "formation_energy_eV_per_atom": -0.077, "structure_is_from": "the Materials Project"}, {"formula": "LaCu5Ag", "space_group": "Pnma", "share_of_atoms": 0.321, "formation_energy_eV_per_atom": -0.145, "structure_is_by_analogy": true}, {"formula": "La14Ag51", "space_group": "P-6", "share_of_atoms": 0.076, "formation_energy_eV_per_atom": -0.253, "structure_is_from": "the Materials Project"}], "energy_above_that_mixture_meV_per_atom": 45}, "structure": {"cell": {"a": 8.707, "c": 12.688}, "sites": [["La", "6c", 0, 0, 0.3477], ["Cu", "9d", 0.5, 0, 0.5], ["Cu", "18f", 0.2954, 0, 0], ["Cu", "18h", 0.1665, 0.8335, 0.4896], ["Ag", "6c", 0, 0, 0.1029]], "relaxed_in": "r²SCAN", "before_relaxation": {"source": "a calculated one from the Alexandria database", "space_group": "R-3m", "cell": {"a": 8.8, "c": 12.832}, "sites": [["La", "6c", 0, 0, 0.3466], ["Cu", "9d", 0.5, 0, 0.5], ["Cu", "18f", 0.2969, 0, 0], ["Cu", "18h", 0.1658, 0.8342, 0.4891], ["Ag", "6c", 0, 0, 0.1032]]}}, "notes_on_the_results": {"notes": ["No lower state came from starting with parallel spins."]}, "run_times": {"relaxation_and_ground_state": ["The learned potential PET-MAD, first guess at the structure, which DFT may not use (19 atoms): 10 s on 4 vCPUs (Intel Xeon).", "r²SCAN single point, 4 runs (19 atoms): from 15 s (112 k-points, light settings) to 30 s (112 k-points, spin-polarised, light settings) on 4 vCPUs, summing to 98 s.", "r²SCAN single point (19 atoms, 400 k-points): 9 s on 16 vCPUs (AMD EPYC).", "r²SCAN relaxation (19 atoms, 175 k-points, 5 steps): 12 s on 16 vCPUs (Intel Xeon).", "r²SCAN single point with band energies (19 atoms, 175 k-points, bands at 98 k-points): 16 s on 16 vCPUs (Intel Xeon).", "Together these used 17 vCPU-minutes."]}}